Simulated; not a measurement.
{"formula": "Ti12CoGa3", "space_group": "Pmm2", "property": "orbital make-up of the electronic states", "method": {"name": "r²SCAN, with Löwdin's projections of the states", "program": "our DFT code", "known_error": "In our tests on 61 crystals, our DFT code and VASP agreed within 0.05 eV on a centre and 1 point on a share nine times in ten, but another choice of orbitals often changes a share by 10 to 60% of itself, and typically moves a centre by 0.1 eV, or by 0.3 for an early metal's d and 0.7 for a metal's p."}, "notes": ["Our DFT code projects the states on free atoms' orbitals, made orthogonal by Löwdin's method, and our own script averages over energy, so counts and shares are approximate.", "A shell's centre is the mean energy of the middle 80% of its filled states, over all its element's atoms, and its marks are the means around their 10% and 90% points. Its count includes its share of the bonds, so a formally empty shell has one too.", "Energies are from the Fermi level, and states are counted down to −12 eV, or −17 for Ti 3d, Ga 4s and Ga 4p. A shell may have gaps between its marks, so its centre is a mean and needn't be a level. Weight in a distant band can pull a mark far out, and the centre too.", "Densities of states are of both spins, and are converged to about 5%, except beside narrow peaks and in dips. Those at the Fermi level are averaged over about 0.1 eV, so beside a steep edge they take in its tail.", "The rest of the states lies in shells that aren't named, such as most elements' outer s, or in no orbital, as between the atoms. Most metals' empty p shells aren't projected on, so their neighbours' counts and shares take in part of that weight.", "The remaining notes are on the crystal's structure and ground state.", "r²SCAN puts the magnetic metals Cr, Fe and Co too low in energy beside many of their compounds, so one that has been made can seem unstable, most of all where that element is among its competing phases.", "r²SCAN can give a metal moments that are too large, or that the real one lacks, and can choose the wrong order."], "caution": "The crystal's structure or ground state is in some doubt; see the notes after the results.", "structure": {"cell": {"a": 4.06, "b": 15.834, "c": 3.971}, "sites": [["Ti", "1a", 0, 0, 0], ["Ti", "1b", 0, 0.5, 0.0359], ["Ti", "2g", 0, 0.1198, 0.5272], ["Ti", "2g", 0, 0.2453, 0.0346], ["Ti", "2g", 0, 0.373, 0.5349], ["Ti", "2h", 0.5, 0.1173, 0.0394], ["Ti", "2h", 0.5, 0.3736, 0.035], ["Co", "1c", 0.5, 0, 0.5046], ["Ga", "1d", 0.5, 0.5, 0.5353], ["Ga", "2h", 0.5, 0.245, 0.535]], "relaxed_in": "r²SCAN", "starting_structure": "a calculated one from the Alexandria database"}, "values": {"filled_shells": {"Ti 3d": {"electrons_per_atom": 3.0, "centre_eV": -1.32, "lower_mark_eV": -3.2, "upper_mark_eV": -0.2}, "Co 3d": {"electrons_per_atom": 7.7, "centre_eV": -2.16, "lower_mark_eV": -3.2, "upper_mark_eV": -0.6}, "Ga 4s": {"electrons_per_atom": 1.2, "centre_eV": -7.01, "lower_mark_eV": -8.0, "upper_mark_eV": -4.4}, "Ga 4p": {"electrons_per_atom": 2.8, "centre_eV": -2.58, "lower_mark_eV": -4.4, "upper_mark_eV": -1.2}}, "states_at_the_fermi_level_per_eV_per_atom": 0.99, "mean_states_per_eV_per_atom_in_ranges_from_the_fermi_level": {"−1.5 to 0 eV": 1.06, "−0.3 to 0 eV": 1.11, "0 to 0.3 eV": 0.96, "0 to 1.5 eV": 1.03}, "shares_at_the_fermi_level_percent": {"Ti 3d": 81, "Co 3d": 6, "Ga 4p": 3, "the rest": 9}, "states_at_the_fermi_level_per_eV_per_atom_of_its_element": {"Ti 3d": 1.07, "Co 3d": 0.88, "Ga 4s": 0.013, "Ga 4p": 0.18}}, "ground_state": {"method": "r²SCAN", "program": "our DFT code", "energy_above_hull_meV_per_atom": 74, "magnetic_order": "antiferromagnetic"}, "notes_on_the_results": {"notes": ["Within 1.5 eV of the Fermi level the density of states, per eV and atom and averaged over about 0.1 eV, is highest (1.67) at +0.65 eV. It stays above half of that from −1.08 to +1.08 eV. Within 1.5 eV of the Fermi level it is lowest (0.51) at the upper end of that range.", "The remaining notes are on the crystal's structure and ground state.", "The crystal's relaxation began in space group P4/mmm with 16 atoms in the primitive cell, and didn't keep that symmetry.", "Against the structure on which the magnetic orders were first compared, the lowest one's relaxation strains the crystal by up to 1.4% and shifts atoms by up to 0.12 Å."]}, "run_times": {"this_property": ["Our DFT code, r²SCAN single point with density of states (32 atoms, 135 k-points, 720-point k-mesh for the density of states, spin-polarised): 22 min on 16 vCPUs (Intel Xeon)."]}}